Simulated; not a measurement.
{"formula": "Bi3SiO7", "space_group": "P6_3", "property": "electric field gradients and quadrupole couplings", "method": {"name": "r²SCAN", "program": "dft", "known_error": "In our tests on 74 crystals, none a known magnet or with a U, 83 quadrupole couplings lay typically 10% from the measured ones, but small ones can be far off, and in four salts with nearly degenerate d orbitals Fe's Mössbauer splittings were mostly 1.6 to 3 times too large."}, "notes": ["The gradients are for atoms at rest. Vzz is the tensor's principal value of largest size. A coupling is the size of eQVzz/h, for the isotope's tabulated quadrupole moment Q (Stone, IAEA, INDC(NDS)-0833, 2021, and for Bi arXiv:2503.19488). A site's number counts its element's sites in the structure's order. The gradients are calculated with harder PAW data than usual, which can change the gradients at elements other than Bi by about a tenth.", "Spin–orbit coupling is left out, which can move the gradients at and beside Bi. In our tests it moved some heavy elements' by next to nothing, and Bi's in Bi₂Se₃ by over half.", "The gradients are those of the magnetic state, whose order, uneven filling of the orbitals or slight distortion can give a site a gradient or an asymmetry that the structure's symmetry forbids. Where it makes a site's atoms differ, the largest is given. An NQR line leaves out the hyperfine field of that order, which would split it.", "The remaining notes are on the crystal's structure and ground state.", "Without a U, r²SCAN can turn an insulating oxide or halide with moments into a metal.", "r²SCAN can give a metal moments that are too large, or that the real one lacks, and can choose the wrong order."], "caution": "Some of these results are doubtful; see the notes after them.", "structure": {"cell": {"a": 8.126, "c": 5.351}, "sites": [["Bi", "6c", 0.0973, 0.3429, 0], ["Si", "2b", "1/3", "2/3", 0.5251], ["O", "2b", "1/3", "2/3", 0.2198], ["O", "6c", 0.0841, 0.2425, 0.3739], ["O", "6c", 0.1205, 0.5891, 0.6467]], "relaxed_in": "r²SCAN", "starting_structure": "a calculated one from the Materials Project"}, "values": {"sites": {"Bi": {"Vzz_1e21_V_per_m2": -23.8, "asymmetry": 0.81, "Vzz_axis": "at 29° to its shortest bond (to O)", "isotope": "209Bi", "quadrupole_coupling_size_MHz": 243, "highest_NQR_line_MHz": 38.2}, "Si": {"Vzz_1e21_V_per_m2": -1.38, "asymmetry": 0.0}, "O1": {"Vzz_1e21_V_per_m2": 3.71, "asymmetry": 0.0, "isotope": "17O", "quadrupole_coupling_size_MHz": 2.3, "highest_NQR_line_MHz": 0.689}, "O2": {"Vzz_1e21_V_per_m2": -10.5, "asymmetry": 0.08, "isotope": "17O", "quadrupole_coupling_size_MHz": 6.52, "highest_NQR_line_MHz": 1.95}, "O3": {"Vzz_1e21_V_per_m2": -5.71, "asymmetry": 0.76, "isotope": "17O", "quadrupole_coupling_size_MHz": 3.53, "highest_NQR_line_MHz": 0.973}}}, "ground_state": {"method": "r²SCAN", "program": "dft", "energy_above_hull_meV_per_atom": 105, "magnetic_order": "ferromagnetic", "kind_of_order_is_decided_in_this_method": false}, "notes_on_the_results": {"notes": ["By Löwdin's projections, Bi's p orbital along the axis of Vzz holds 0.57 electrons, and the two across it 0.52 each on average. These counts move charge from anions to cations, so they compare only between sites with like neighbours, and to about 0.03 electron. In our tests an imbalance of under 0.2 electron followed the gradient poorly.", "At Si, O1, O2 and O3, a coarser mesh of k-points may change the gradient by up to a quarter, or by 0.04 × 10²¹ V/m² where it is small.", "Where the asymmetry is near 1, Vzz's sign and axis say little.", "The remaining notes are on the crystal's structure and ground state.", "The magnetic order is undecided, since a rougher run with opposed spins, which are slight within the atomic spheres, ended near or below parallel spins and wasn't followed up.", "The ground state's Fermi level lies about 0.3 eV below a gap of about 3.4 eV, with 2 holes between them for every 22 atoms.", "By the formula's charges, its Bi has a partly filled s shell, so in the real crystal those ions may split into two valences, and have no moments. In our tests the lowest forms of BaBiO₃, SrBiO₃ and BiO₂ had two Bi sites and no moments."]}, "run_times": {"this_property": ["r²SCAN single point with electric field gradients, 2 runs (22 atoms, spin-polarised, 800 eV cutoff): 2.0 min (324 k-points) and 4.2 min (768 k-points) on 16 vCPUs.", "r²SCAN single point (22 atoms, 324 k-points, spin-polarised): 74 s on 16 vCPUs (AMD EPYC).", "Together these used 2.0 vCPU-hours."]}}